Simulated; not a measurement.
{"formula": "ThMg2", "space_group": "Fd-3m", "property": "electron–phonon coupling and superconductivity", "method": {"name": "Harmonic phonons and their coupling to the electrons by linear response in PBEsol, with spin–orbit coupling, and then the isotropic Eliashberg equations, with an assumed μ* of 0.13, the conventional value (arXiv:cond-mat/9604124), which we take at the phonons' root mean square energy", "program": "dft", "known_error": "In our tests on 11 heavy superconductors it gave 0.4 to 3.4 times the measured transition temperatures, and typically 0.8 times."}, "notes": ["The mesh of phonons stands for a supercell 12 Å wide. The electrons' smearing of 0.4 eV, with which the phonons were calculated, can hide a weak charge-density wave. For the sums over the Fermi surface, the phonons and their coupling were interpolated onto a much denser mesh.", "Our own script gets the gap at 0 K, which is Δ and not 2Δ, from the isotropic transition by Mitrović's fit, the coherence length from that gap, and the penetration depth from λ and the plasma energy, as means over directions for a crystal without defects.", "It's in PBEsol since we don't run r²SCAN's linear response with spin–orbit coupling."], "caution": "Some of these results are doubtful; see the notes after them.", "structure": {"origin_choice": 2, "cell": {"a": 8.556}, "sites": [["Th", "8a", 0.125, 0.125, 0.125], ["Mg", "16d", 0.5, 0.5, 0.5]], "relaxed_in": "r²SCAN", "starting_structure": "a measured one from the Crystallography Open Database"}, "values": {"electron_phonon_coupling_lambda": 0.48, "lambda_by_the_element_that_moves": {"Th": 0.4, "Mg": 0.08}, "three_lowest_branches_share_of_lambda_percent": 48, "most_strongly_coupled_share_of_the_zone_that_gives_half_of_lambda_percent": 46, "superconducting_temperature_K": 0.47, "superconducting_temperature_at_other_mu_star_K": {"0.10": 0.83, "0.16": 0.24}, "superconducting_temperature_anisotropic_K": 0.48, "superconducting_temperature_by_mcmillans_formula_K": 0.52, "superconducting_temperature_by_allen_and_dynes_formula_K": 0.54, "superconducting_gap_meV": 0.071, "london_penetration_depth_nm": 73, "coherence_length_nm": 730, "sommerfeld_coefficient_with_phonon_enhancement_mJ_per_K2_per_mol_of_formula_units": 8.0, "states_of_both_spins_at_fermi_level_per_eV_per_atom": 0.77, "plasma_energy_eV": 3.3, "root_mean_square_fermi_speed_1e6_m_per_s": 0.37, "coupling_weighted_logarithmic_mean_phonon_energy_meV": 7.8, "coupling_weighted_root_mean_square_phonon_energy_meV": 12, "lambda_times_mean_square_phonon_energy_meV2": 64, "phonon_energy_below_which_half_of_lambda_lies_meV": 7.0, "highest_phonon_energy_meV": 43}, "ground_state": {"method": "r²SCAN", "program": "dft", "energy_above_hull_meV_per_atom": 4, "magnetic_order": "none"}, "notes_on_the_results": {"notes": ["The values aren't for the structure given, but for the one to which it relaxes again in PBEsol without spin–orbit coupling, where its volume is 3.2% smaller.", "The density of states is averaged over much less than 0.1 eV, and a mean over that range differs from it.", "The anisotropic transition temperature is from equations that let the gap vary over the Fermi surface, and follow the density of states away from the Fermi level. At a quarter of that temperature, the middle 90% of the states at the Fermi level have gaps of 0.057 to 0.085 meV, a spread of 40% of their mean. With a transition under 1 K, that spread is unsure, and isn't among the values.", "With an eighth of the points on the mesh for the Fermi surface, λ comes out within 1%, and the transition within 0.1 K. The full mesh's density of states is within 3% of the converged one. The phonons' own mesh wasn't refined."]}, "run_times": {"this_property": ["PBEsol single point, 2 runs (6 atoms): 7 s (4×4×4 k-mesh) and 7 s (9×9×9 k-mesh) on 4 vCPUs (Intel Xeon).", "PBEsol relaxation (6 atoms, 6×6×6 k-mesh, 4 steps): 9 s on 4 vCPUs (Intel Xeon).", "PBEsol+SOC DFPT electron–phonon coupling with its ground state, Boltzmann resistivity and Eliashberg equations (6 atoms, 6×6×6 k-mesh, 2×2×2 q-mesh, 16×16×16 fine k- and q-mesh): 11 min on 60 vCPUs (Intel Xeon).", "Together these used 11 vCPU-hours."]}}